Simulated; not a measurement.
{"material": "LaRh₂ on 6H-SiC(000-1)", "family": "contacts to silicon carbide", "design": {"semiconductor": "6H-SiC", "face": "(000-1)", "contact": "LaRh2"}, "name": "LaRh₂ on 6H-SiC(000-1)", "semiconductor": "6H-SiC", "semiconductor_face": "(000-1)", "contact": "LaRh2", "contact_structure": "relaxed from COD 1539384", "contact_space_group": "Fd-3m", "spin": "none, so any magnetic order is left out", "terminating_element": null, "segregated_element": null, "method": "Periodic cells of alternating semiconductor and contact, each with two interfaces and its own orientation of the contact, which takes the strain. The learned potential PET-MAD chose each cell's endings and arrangement. Our DFT code then relaxed all but the semiconductor's middle in r²SCAN (PAW, 480 eV). A barrier joins r²SCAN's Fermi level to the bulk's HSE06 band edges through the electrostatic potential in that middle, with spin–orbit coupling in the valence edge. It is the named face's, and the interface energy is the mean of that face's and the opposite one's. The interface energy is against the bulk semiconductor and the strained contact, whose strain energy is the learned potential's, at the chemical potentials given, which are in the middle of any range that is left free, and against the pure element for any added atoms. That with no reservoir has each cell at the potentials that favour it least, of those that the two crystals allow. A relaxation has settled once its forces are under 0.12 eV/Å and the next step promises under 0.03 eV, or once they are under 0.35 eV/Å and two steps have gained under 0.03 eV.", "check_against_measurements": {"summary": "This method failed its comparison with measurements on such contacts. Against 8 published barriers of cleanly laid or reacted contacts on bare 6H-SiC, it was 0.39 eV off (root mean square), and 0.18 eV too high on average. Seven more, on oxygen-covered 3C-SiC, were 0.71 eV too low. Over all 15, the difference between two contacts was 0.51 eV off, which is worse than the 0.41 eV of predicting none, and had the right sign in only 12 of 23 pairs that differ by 0.2 eV or more. Most compounds, and interface energies, are unchecked. The calculated gaps are 0.11 to 0.14 eV under the measured ones in Hara's thesis (Kyoto University). So these values are this method's, and aren't known to be a real contact's.", "properties": {}}, "notes": ["with one cell, the barrier is that of the arrangement found, and another search could give a different one", "on this polar face the barrier is rough, as the potential's slope in the semiconductor's middle is followed in a straight line to the face", "every interface is clean and at 0 K; the search lets the outer 3 to 4 Å of each crystal mix, which for a reactive metal can take up most or all of the contact, as that may be only 11 Å thick", "the search is short and can miss the lowest arrangement, and the barriers have no image lowering or band bending", "the k-mesh is shifted to leave out the zone's centre, so states at a band's very edge aren't sampled; a negative barrier means that the Fermi level lies in the band, and its size is rough", "VASP supplied the band edges' small steps from the k-mesh to the true extrema, and the spin–orbit shift", "the search could add or remove outer atoms, so the element that meets the contact needn't be the one that usually ends this face"], "electron_barrier_eV": 1.0, "hole_barrier_eV": 1.91, "hse06_band_gap_eV": 2.91, "interface_energy_J_per_m2": 0.78, "interface_energy_with_no_reservoir_J_per_m2": 1.6, "values_are": "means over the cells", "cells_without_a_result": 0, "barrier_standard_error_eV": 0.27, "barrier_standard_error_is": "from the 0.27 eV by which such a contact's cells usually scatter", "chemical_potentials_against_the_elements_eV": {"Si": -0.36, "C": -0.36, "La": -1.1, "Rh": -0.55}, "cells": [{"contact_face": "(111)", "contact_strains_percent": [-1.5, -1.5], "area_angstrom2": 24.6, "formula": "C24La6Rh14Si28", "electron_barrier_eV": 1.0, "hole_barrier_eV": 1.91, "interface_energy_J_per_m2": 0.78, "rough_electron_barrier_at_the_opposite_face_eV": 1.41, "k_mesh": [6, 6, 1], "largest_force_eV_per_angstrom": 0.029, "relaxation_settled": true, "thickest_mixed_layer_angstrom": 0.1, "contact_atoms": 20, "contact_atoms_over_3.6_angstrom_from_the_semiconductors": 11, "structure_from_the_learned_potential": {"lattice_angstrom": [[4.615, 2.664, 0.0], [-4.615, 2.664, 0.0], [-0.009, 1.026, 37.392]], "species": ["La", "Rh", "La", "Rh", "Si", "Rh", "Si", "Si", "Si", "C", "C", "C", "Si", "Si", "Si", "C", "C", "C", "Si", "Si", "Si", "C", "C", "C", "Si", "Si", "Si", "C", "C", "C", "Si", "Si", "Si", "C", "C", "C", "Si", "Si", "Si", "C", "C", "C", "Si", "Si", "Si", "C", "C", "C", "Si", "Si", "Si", "C", "C", "C", "Si", "Si", "Si", "Rh", "Rh", "Rh", "La", "Rh", "La", "Rh", "Rh", "Rh", "La", "Rh", "La", "Rh", "Rh", "Rh"], "cartesian_positions_angstrom": [[0.067, 5.987, -15.49], [-1.516, 3.451, -14.826], [1.621, 3.232, -14.101], [-3.187, 2.84, -12.521], [-0.741, 4.354, -12.659], [-0.608, 1.88, -12.741], [1.53, 4.465, -10.411], [-1.529, 4.434, -10.385], [-0.011, 1.773, -10.449], [3.064, 3.552, -9.776], [1.537, 0.909, -9.754], [0.013, 3.545, -9.753], [3.074, 3.555, -7.879], [-3.077, 3.558, -7.867], [0.003, 3.551, -7.871], [4.614, 2.668, -7.251], [-1.538, 2.666, -7.25], [1.541, 2.668, -7.242], [-1.537, 2.664, -5.354], [0.0, 0.001, -5.354], [1.541, 2.666, -5.35], [1.539, 0.888, -4.719], [-1.537, 0.889, -4.718], [0.0, 3.554, -4.719], [1.538, 0.888, -2.831], [-1.538, 0.888, -2.831], [0.0, 3.553, -2.831], [0.0, 1.776, -2.204], [1.538, 4.441, -2.204], [-1.538, 4.441, -2.204], [0.0, 1.776, -0.317], [1.538, 4.441, -0.317], [-1.538, 4.441, -0.317], [-1.538, 2.664, 0.307], [0.0, 0.0, 0.307], [1.538, 2.664, 0.307], [-1.538, 2.664, 2.2], [0.0, 0.0, 2.2], [1.538, 2.664, 2.2], [0.0, 1.776, 2.831], [1.538, 4.441, 2.831], [-1.538, 4.441, 2.831], [-0.0, 1.774, 4.714], [1.538, 4.439, 4.718], [-1.538, 4.438, 4.714], [1.538, 0.89, 5.349], [-1.535, 0.884, 5.348], [-0.004, 3.548, 5.349], [-0.005, 3.546, 7.235], [-1.533, 0.883, 7.235], [1.537, 0.891, 7.235], [-1.546, 2.658, 7.859], [-4.608, 2.656, 7.86], [1.539, 2.67, 7.861], [0.291, 5.13, 9.723], [-1.852, 2.51, 9.723], [1.564, 3.011, 9.724], [-0.374, 3.305, 11.217], [-1.14, 0.679, 11.22], [1.512, 1.33, 11.221], [-3.077, 1.772, 12.946], [-0.003, 1.775, 13.543], [3.076, 1.772, 14.15], [0.773, 0.439, 15.782], [0.77, 3.105, 15.793], [-1.541, 1.769, 15.792], [3.08, 1.771, 17.463], [-3.08, 1.778, 18.041], [0.005, 1.771, 18.603], [2.33, 3.076, 20.239], [-2.284, 3.076, 20.294], [0.02, 4.403, 20.305]]}, "structure_relaxed_in_r2scan": {"lattice_angstrom": [[4.615, 2.664, 0.0], [-4.615, 2.664, 0.0], [-0.01, 1.142, 37.359]], "species": ["La", "Rh", "La", "Rh", "Si", "Rh", "Si", "Si", "Si", "C", "C", "C", "Si", "Si", "Si", "C", "C", "C", "Si", "Si", "Si", "C", "C", "C", "Si", "Si", "Si", "C", "C", "C", "Si", "Si", "Si", "C", "C", "C", "Si", "Si", "Si", "C", "C", "C", "Si", "Si", "Si", "C", "C", "C", "Si", "Si", "Si", "C", "C", "C", "Si", "Si", "Si", "Rh", "Rh", "Rh", "La", "Rh", "La", "Rh", "Rh", "Rh", "La", "Rh", "La", "Rh", "Rh", "Rh"], "cartesian_positions_angstrom": [[0.044, 5.887, -15.505], [-1.546, 3.348, -14.81], [1.583, 3.172, -14.176], [-3.186, 2.748, -12.575], [-0.78, 4.259, -12.64], [-0.578, 1.799, -12.729], [1.532, 4.47, -10.412], [-1.522, 4.448, -10.379], [-0.004, 1.787, -10.43], [3.068, 3.565, -9.779], [1.539, 0.919, -9.759], [0.016, 3.557, -9.742], [3.074, 3.566, -7.878], [-3.076, 3.57, -7.868], [0.008, 3.56, -7.866], [4.615, 2.678, -7.249], [-1.538, 2.675, -7.246], [1.543, 2.677, -7.235], [-1.538, 2.671, -5.352], [0.0, 0.008, -5.353], [1.541, 2.672, -5.348], [1.539, 0.894, -4.717], [-1.537, 0.895, -4.716], [0.0, 3.559, -4.718], [1.538, 0.888, -2.831], [-1.538, 0.888, -2.831], [0.0, 3.553, -2.831], [0.0, 1.776, -2.204], [1.538, 4.441, -2.204], [-1.538, 4.441, -2.204], [0.0, 1.776, -0.317], [1.538, 4.441, -0.317], [-1.538, 4.441, -0.317], [-1.538, 2.664, 0.307], [0.0, 0.0, 0.307], [1.538, 2.664, 0.307], [-1.538, 2.664, 2.2], [0.0, 0.0, 2.2], [1.538, 2.664, 2.2], [0.0, 1.776, 2.831], [1.538, 4.441, 2.831], [-1.538, 4.441, 2.831], [0.001, 1.775, 4.714], [1.54, 4.44, 4.721], [-1.537, 4.44, 4.716], [1.539, 0.892, 5.346], [-1.532, 0.885, 5.346], [-0.002, 3.548, 5.346], [-0.001, 3.547, 7.233], [-1.53, 0.885, 7.233], [1.54, 0.893, 7.232], [-1.548, 2.661, 7.858], [-4.603, 2.654, 7.858], [1.546, 2.675, 7.858], [0.281, 5.123, 9.724], [-1.853, 2.522, 9.723], [1.579, 3.01, 9.725], [-0.373, 3.293, 11.202], [-1.129, 0.685, 11.207], [1.504, 1.338, 11.203], [-3.078, 1.78, 13.009], [-0.007, 1.779, 13.555], [3.074, 1.776, 14.158], [0.763, 0.446, 15.804], [0.755, 3.106, 15.8], [-1.542, 1.766, 15.812], [3.062, 1.765, 17.485], [-3.091, 1.77, 18.036], [-0.004, 1.749, 18.576], [2.326, 3.054, 20.238], [-2.294, 3.056, 20.302], [0.014, 4.379, 20.292]]}}], "notes_on_the_results": {"notes": ["the search could add or remove atoms at the chemical potentials given, as if from a reservoir, and the interface energy includes what that gained; had the two crystals been their only source, with pure elements left over, the same cells would give 1.60 J/m², or less if those elements reacted in turn"]}, "run_times": ["structure search with the learned potential PET-MAD (72 atoms): 319 s on 16 vCPUs (AMD EPYC).", "r²SCAN relaxation in our DFT code (72 atoms): 153 s on 16 vCPUs (Intel Xeon).", "r²SCAN single point in our DFT code (72 atoms): 130 s on 16 vCPUs (AMD EPYC)."]}